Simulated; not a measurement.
{"formula": "K2PbO2", "space_group": "P-1", "property": "elastic stiffness", "method": {"name": "r²SCAN, from the stresses under strains of about 1% with the atoms relaxed, at 0 K", "program": "dft", "known_error": "In our tests of r²SCAN on semiconductors and insulators without moments, the bulk modulus was typically 6% from the measured one (167 crystals), and the shear modulus 4%, mostly too high (57)."}, "notes": ["The constants are the independent ones, in Voigt's notation, with x along a and y in the plane of a and b.", "The first three moduli are a polycrystal's, as Hill's means of Reuss's and Voigt's bounds, and they give the sound speeds and the Debye temperature. The hydrostatic bulk modulus is a single crystal's, in the limit of zero pressure. The minimum conductivity is Cahill's estimate of what vibrations alone would carry in the same solid fully disordered, at high temperature, and isn't the crystal's.", "An elastically stable crystal can still have unstable vibrations.", "The values leave out spin–orbit coupling.", "The remaining notes are on the crystal's structure and ground state.", "The gap in r²SCAN is typically 20 to 30% too narrow, by our tests."], "values": {"bulk_modulus_GPa": 24.2, "shear_modulus_GPa": 13.2, "young_modulus_GPa": 33.5, "poisson_ratio": 0.27, "elastically_stable": true, "elastic_constants_GPa": {"C11": 57.9, "C12": 14.7, "C13": 18.2, "C22": 36.3, "C23": 14.6, "C33": 34.6, "C44": 12.1, "C55": 15.8, "C66": 13.5, "C14": -1.5, "C15": 1.5, "C16": -2.2, "C24": -1.7, "C25": 0.2, "C26": -1.0, "C34": 3.0, "C35": 0.9, "C36": -0.5, "C45": -0.4, "C46": 0.2, "C56": 0.3}, "density_g_per_cm3": 4.69, "hydrostatic_bulk_modulus_GPa": 23.4, "bulk_modulus_bounds_GPa": [23.4, 24.9], "shear_modulus_bounds_GPa": [12.7, 13.7], "universal_anisotropy_index": 0.44, "bulk_over_shear_modulus": 1.83, "young_moduli_along_x_y_z_GPa": [45.9, 28.5, 24.5], "linear_compressibilities_along_x_y_z_per_TPa": [7.37, 17.4, 17.9], "longitudinal_sound_speed_km_per_s": 2.99, "transverse_sound_speed_km_per_s": 1.68, "mean_sound_speed_km_per_s": 1.87, "debye_temperature_K": 197, "minimum_lattice_thermal_conductivity_W_per_m_K": 0.44}, "structure": {"cell": {"a": 7.316, "b": 7.525, "c": 9.96, "alpha": 84.86, "beta": 70.05, "gamma": 61.23}, "sites": [["K", "2i", 0.0669, 0.452, 0.1681], ["K", "2i", 0.0793, 0.9269, 0.1736], ["K", "2i", 0.2342, 0.2736, 0.4949], ["K", "2i", 0.3956, 0.568, 0.8617], ["Pb", "2i", 0.2975, 0.7163, 0.475], ["Pb", "2i", 0.3992, 0.0598, 0.8668], ["O", "2i", 0.0568, 0.2176, 0.9857], ["O", "2i", 0.191, 0.5984, 0.3489], ["O", "2i", 0.3369, 0.4801, 0.6306], ["O", "2i", 0.4983, 0.7992, 0.0072]], "relaxed_in": "r²SCAN", "starting_structure": "a calculated one from the Materials Project"}, "ground_state": {"method": "r²SCAN", "program": "dft", "energy_above_hull_meV_per_atom": 0, "magnetic_order": "none"}, "run_times": {"this_property": ["r²SCAN relaxation in a fixed cell for the elastic constants, 13 runs (20 atoms, 48 k-points): from 16 s (3 steps) to 30 s (5 steps) on 16 vCPUs (AMD EPYC), summing to 5.3 min."]}}